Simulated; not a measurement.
{"material": "amorphous Al₀.₇Ga₀.₃O₁.₂₉N₀.₁₄ on 4H-SiC", "family": "amorphous insulators on GaN and silicon carbide", "design": {"channel": "4H-SiC", "host": "Al", "guest": "Ga", "share": 0.3, "nitrogen": 0.1}, "what": "one cell of amorphous Al₀.₇Ga₀.₃O₁.₂₉N₀.₁₄", "formula": "Al36Ga15N7O66", "method": "Quenched from the melt with the learned potential PET-MAD, which also gave the vibrations, and relaxed with its cell in r²SCAN (our DFT code). The gap with vibrations is from one snapshot, so its difference from the gap at rest is noisy. A gap is at Γ. It passes over one filled level for every 20 anions, and up to as many empty ones that are spread over fewer than ten atoms. The optical permittivity is from r²SCAN in VASP.", "check_against_measurements": {"summary": "Barriers for holes were compared with 18 photoemission values from three groups, mostly of simple oxides on GaN. A change of insulator within one group's values was 0.63 eV off, against 1.03 eV for predicting no change, but among the metal oxides alone it was hardly better than predicting no change. Barriers for electrons failed the same check (1.6 eV off, no better than no change), and oxynitrides, the interface's own dipole and the other properties are unchecked.", "properties": {"barrier for holes": {"bar": "missed, with an error in a change of 0.63 eV, where 0.5 was allowed and predicting no change gives 1.03", "least_change_taken_as_resolved": "0.65 eV"}}, "failed": {"barrier for electrons": "an error in a change of 1.63 eV, against a bar of 0.50 and 1.60 for predicting no change"}}, "known_limit": "Against 12 measured cases on GaN and SiC, ten of this method's conduction edges were within about 0.8 eV, as often high as low. MgO's was about 3 eV too low, and that of an oxide of Al and Ti 1.5 eV too high. So a change in the barrier for electrons between insulators was no better than predicting none.", "caveats": ["By our own rule, a cell is partly crystallised if its cations' strongest Bragg peak is over half a perfect crystal's. Glassy ones have 0.15 to 0.4 of it, and some lie between.", "The hybrid's gaps of these glasses can miss those of real films by about 2 eV either way. Silica's is 9.9 eV against a measured 8.9 (Afanas'ev and Stesmans, 2000), and MgO's barriers on GaN are 2.3 eV for holes and 0.1 for electrons, against a measured 1.2 and 2.8 (Supardan and colleagues, 2019)."], "quench_ps": 14.4, "partly_crystallised": false, "gap_ev": {"r2scan": 3.31, "hse06": 4.356, "dielectric_dependent_pbe0": 5.781, "dielectric_dependent_pbe0_with_vibrations": 5.301}, "cations": {"Al": {"anions_around": 4.444, "median_bond_angstrom": 1.815}, "Ga": {"anions_around": 4.133, "median_bond_angstrom": 1.896}}, "largest_force_left_ev_angstrom": 0.019, "structure_from_learned_potential": {"lattice_angstrom": [[11.279, 0.0, 0.0], [0.0, 11.279, 0.0], [0.0, 0.0, 11.279]], "sites_fractional": [["O", 0.0607, 0.0014, 0.9971], ["O", 0.126, 0.8099, 0.5369], ["O", 0.9082, 0.6764, 0.1304], ["O", 0.5744, 0.2324, 0.4394], ["Al", 0.9032, 0.778, 0.2577], ["O", 0.1379, 0.6118, 0.0975], ["Al", 0.2075, 0.1691, 0.5122], ["O", 0.4125, 0.0615, 0.6782], ["Al", 0.3976, 0.3205, 0.1025], ["O", 0.805, 0.1081, 0.4287], ["O", 0.0753, 0.9852, 0.7754], ["O", 0.7335, 0.5196, 0.1382], ["Al", 0.6156, 0.5011, 0.0384], ["N", 0.0538, 0.2126, 0.9239], ["Al", 0.1598, 0.6574, 0.567], ["O", 0.6898, 0.8228, 0.5503], ["Al", 0.4018, 0.7854, 0.8388], ["Al", 0.1872, 0.1303, 0.0102], ["Al", 0.5505, 0.7901, 0.6171], ["Al", 0.5416, 0.1236, 0.724], ["Ga", 0.8452, 0.4512, 0.6189], ["Ga", 0.794, 0.9213, 0.0493], ["Al", 0.0528, 0.9197, 0.6343], ["Al", 0.18, 0.9418, 0.4181], ["O", 0.863, 0.8551, 0.3997], ["Al", 0.3296, 0.9428, 0.6385], ["Ga", 0.0274, 0.3119, 0.2898], ["O", 0.2661, 0.6268, 0.312], ["Al", 0.9823, 0.5702, 0.4088], ["O", 0.7272, 0.8097, 0.9421], ["O", 0.6685, 0.517, 0.357], ["Al", 0.6758, 0.1577, 0.3461], ["O", 0.4296, 0.4549, 0.3468], ["O", 0.6702, 0.1585, 0.6374], ["Ga", 0.2463, 0.5478, 0.8229], ["O", 0.9706, 0.4253, 0.0625], ["Al", 0.6758, 0.2667, 0.1241], ["Al", 0.3453, 0.2935, 0.6668], ["O", 0.41, 0.9998, 0.1818], ["O", 0.1083, 0.5206, 0.4965], ["O", 0.7032, 0.4132, 0.6999], ["O", 0.9319, 0.6537, 0.9089], ["Al", 0.0349, 0.7151, 0.0386], ["Al", 0.5981, 0.907, 0.9109], ["N", 0.7707, 0.2477, 0.9975], ["O", 0.2834, 0.8615, 0.7669], ["O", 0.2595, 0.839, 0.3364], ["O", 0.1936, 0.0079, 0.5717], ["O", 0.1531, 0.4356, 0.8945], ["O", 0.9524, 0.8018, 0.69], ["O", 0.1626, 0.3846, 0.2202], ["Al", 0.3099, 0.1112, 0.2448], ["Ga", 0.0995, 0.372, 0.5713], ["O", 0.3225, 0.447, 0.7111], ["O", 0.5113, 0.4192, 0.5372], ["N", 0.9255, 0.4529, 0.3083], ["O", 0.5187, 0.6849, 0.3659], ["O", 0.7407, 0.2902, 0.2677], ["N", 0.3682, 0.6352, 0.886], ["Ga", 0.2897, 0.4777, 0.2686], ["O", 0.4208, 0.8487, 0.5442], ["Ga", 0.6408, 0.5573, 0.7353], ["Al", 0.9812, 0.0711, 0.8703], ["Ga", 0.3781, 0.6316, 0.0528], ["O", 0.5998, 0.1542, 0.1996], ["Ga", 0.6969, 0.8482, 0.3873], ["Ga", 0.4128, 0.5407, 0.6238], ["N", 0.1811, 0.2601, 0.6729], ["Al", 0.9172, 0.9999, 0.4113], ["O", 0.133, 0.6255, 0.7204], ["O", 0.4595, 0.8568, 0.967], ["O", 0.3342, 0.2681, 0.5083], ["O", 0.108, 0.7774, 0.909], ["N", 0.8736, 0.5896, 0.5286], ["O", 0.3048, 0.2343, 0.0198], ["O", 0.6255, 0.9818, 0.3327], ["Ga", 0.8256, 0.1225, 0.6035], ["O", 0.384, 0.2523, 0.2522], ["Al", 0.0235, 0.7097, 0.7954], ["Al", 0.6233, 0.3095, 0.5901], ["Al", 0.7788, 0.6744, 0.8917], ["Al", 0.7788, 0.4044, 0.3641], ["O", 0.2629, 0.0804, 0.3881], ["O", 0.5324, 0.6107, 0.1171], ["O", 0.3122, 0.6398, 0.5408], ["Al", 0.4424, 0.3062, 0.401], ["Al", 0.1815, 0.7303, 0.229], ["O", 0.0271, 0.6948, 0.3262], ["Al", 0.1682, 0.918, 0.8826], ["O", 0.6175, 0.059, 0.8477], ["O", 0.6362, 0.9591, 0.0662], ["Al", 0.0493, 0.987, 0.163], ["O", 0.3125, 0.7651, 0.1227], ["O", 0.0871, 0.8288, 0.1476], ["O", 0.4957, 0.2729, 0.7095], ["Al", 0.7557, 0.1382, 0.8798], ["Ga", 0.3657, 0.7369, 0.4098], ["O", 0.8439, 0.0172, 0.9308], ["Al", 0.087, 0.3152, 0.8022], ["O", 0.9818, 0.387, 0.6917], ["N", 0.5499, 0.6268, 0.6131], ["Ga", 0.1378, 0.4515, 0.0628], ["O", 0.9767, 0.196, 0.1868], ["O", 0.0509, 0.9858, 0.3351], ["Ga", 0.8284, 0.7301, 0.5988], ["O", 0.663, 0.562, 0.9039], ["Al", 0.3528, 0.9064, 0.0694], ["O", 0.5387, 0.8313, 0.7681], ["O", 0.7775, 0.341, 0.5091], ["O", 0.5512, 0.3597, 0.0721], ["Al", 0.5429, 0.5432, 0.4416], ["O", 0.7313, 0.7452, 0.2627], ["O", 0.3319, 0.4706, 0.1013], ["Al", 0.8897, 0.5204, 0.1573], ["Al", 0.6355, 0.6241, 0.2404], ["O", 0.8896, 0.9242, 0.1764], ["O", 0.8686, 0.1463, 0.7613], ["O", 0.7615, 0.6699, 0.7378], ["Ga", 0.9321, 0.2613, 0.0392], ["O", 0.2755, 0.9951, 0.9654], ["O", 0.0854, 0.2616, 0.4438], ["O", 0.1833, 0.0809, 0.1624], ["O", 0.9504, 0.0167, 0.5644], ["Al", 0.5646, 0.0076, 0.1915]]}, "structure_after_r2scan": {"lattice_angstrom": [[11.478, 0.182, -0.157], [0.182, 11.165, 0.065], [-0.157, 0.065, 11.126]], "sites_fractional": [["O", 0.0604, 0.0025, 0.9968], ["O", 0.1243, 0.8159, 0.533], ["O", 0.9034, 0.6795, 0.1273], ["O", 0.5776, 0.2392, 0.4425], ["Al", 0.897, 0.7776, 0.2611], ["O", 0.1362, 0.6132, 0.0992], ["Al", 0.2122, 0.1683, 0.5143], ["O", 0.4161, 0.0567, 0.6755], ["Al", 0.4013, 0.3187, 0.1029], ["O", 0.7959, 0.1036, 0.4213], ["O", 0.0727, 0.987, 0.7734], ["O", 0.7328, 0.5202, 0.1431], ["Al", 0.6168, 0.5035, 0.0385], ["N", 0.0548, 0.2157, 0.9256], ["Al", 0.159, 0.6605, 0.5621], ["O", 0.6859, 0.8209, 0.5516], ["Al", 0.4048, 0.7837, 0.8396], ["Al", 0.1868, 0.1317, 0.0114], ["Al", 0.5498, 0.79, 0.6156], ["Al", 0.5437, 0.1149, 0.7222], ["Ga", 0.8496, 0.4447, 0.6207], ["Ga", 0.7952, 0.9242, 0.0458], ["Al", 0.0494, 0.9253, 0.6302], ["Al", 0.178, 0.9432, 0.4179], ["O", 0.8605, 0.8576, 0.4056], ["Al", 0.3287, 0.9421, 0.6389], ["Ga", 0.0307, 0.3087, 0.2887], ["O", 0.2637, 0.6265, 0.312], ["Al", 0.9767, 0.5656, 0.4113], ["O", 0.7306, 0.8097, 0.9394], ["O", 0.6678, 0.5067, 0.3672], ["Al", 0.6685, 0.1577, 0.3426], ["O", 0.4293, 0.4539, 0.346], ["O", 0.6711, 0.1596, 0.6434], ["Ga", 0.2473, 0.55, 0.8252], ["O", 0.9667, 0.4289, 0.0599], ["Al", 0.6763, 0.266, 0.1187], ["Al", 0.3447, 0.2947, 0.6708], ["O", 0.4108, 0.9998, 0.1804], ["O", 0.1081, 0.5218, 0.4968], ["O", 0.7031, 0.4095, 0.6866], ["O", 0.9359, 0.6547, 0.9067], ["Al", 0.0303, 0.7179, 0.0392], ["Al", 0.5982, 0.9031, 0.9121], ["N", 0.7701, 0.2478, 0.9925], ["O", 0.2841, 0.8607, 0.7678], ["O", 0.2572, 0.8411, 0.3327], ["O", 0.1943, 0.0109, 0.5733], ["O", 0.1563, 0.4384, 0.8972], ["O", 0.9517, 0.8043, 0.6831], ["O", 0.1616, 0.3832, 0.2193], ["Al", 0.3102, 0.1103, 0.2453], ["Ga", 0.1013, 0.3728, 0.5734], ["O", 0.3249, 0.4484, 0.7158], ["O", 0.5019, 0.4186, 0.545], ["N", 0.9245, 0.4474, 0.3084], ["O", 0.5151, 0.6803, 0.3646], ["O", 0.7374, 0.287, 0.2668], ["N", 0.3718, 0.6324, 0.8859], ["Ga", 0.2872, 0.4757, 0.2679], ["O", 0.4179, 0.8479, 0.5426], ["Ga", 0.6469, 0.5572, 0.7326], ["Al", 0.9802, 0.0756, 0.867], ["Ga", 0.3812, 0.6272, 0.0546], ["O", 0.5953, 0.1572, 0.1913], ["Ga", 0.6982, 0.8544, 0.3896], ["Ga", 0.4128, 0.545, 0.6318], ["N", 0.1873, 0.2605, 0.6777], ["Al", 0.9146, 0.0028, 0.4089], ["O", 0.1344, 0.6287, 0.7182], ["O", 0.4618, 0.8573, 0.9686], ["O", 0.336, 0.2662, 0.5109], ["O", 0.1064, 0.7767, 0.9091], ["N", 0.8692, 0.5834, 0.5285], ["O", 0.3065, 0.2302, 0.0246], ["O", 0.6177, 0.9864, 0.3341], ["Ga", 0.8297, 0.1524, 0.5908], ["O", 0.3844, 0.2498, 0.2555], ["Al", 0.0238, 0.7103, 0.7927], ["Al", 0.6059, 0.3057, 0.6034], ["Al", 0.7836, 0.6721, 0.8925], ["Al", 0.785, 0.3943, 0.3673], ["O", 0.264, 0.0789, 0.3889], ["O", 0.5342, 0.6123, 0.1188], ["O", 0.3096, 0.6412, 0.542], ["Al", 0.4397, 0.3052, 0.4037], ["Al", 0.1898, 0.7345, 0.2197], ["O", 0.0136, 0.692, 0.3327], ["Al", 0.1648, 0.9171, 0.884], ["O", 0.6212, 0.0535, 0.8483], ["O", 0.6382, 0.9554, 0.0678], ["Al", 0.0469, 0.9924, 0.164], ["O", 0.3125, 0.7656, 0.1175], ["O", 0.0832, 0.8297, 0.1482], ["O", 0.4936, 0.2673, 0.717], ["Al", 0.7564, 0.1393, 0.8694], ["Ga", 0.3647, 0.736, 0.4096], ["O", 0.8471, 0.0175, 0.9257], ["Al", 0.0933, 0.3175, 0.8053], ["O", 0.9891, 0.3904, 0.6963], ["N", 0.548, 0.6253, 0.6124], ["Ga", 0.1305, 0.4529, 0.0628], ["O", 0.9784, 0.1926, 0.1845], ["O", 0.0474, 0.9889, 0.3353], ["Ga", 0.8291, 0.7289, 0.5958], ["O", 0.6695, 0.5606, 0.9035], ["Al", 0.3545, 0.9077, 0.0672], ["O", 0.5382, 0.8272, 0.7692], ["O", 0.8181, 0.3186, 0.5124], ["O", 0.5504, 0.3627, 0.0677], ["Al", 0.5394, 0.5382, 0.4439], ["O", 0.7295, 0.7427, 0.27], ["O", 0.3334, 0.4697, 0.1035], ["Al", 0.8868, 0.5222, 0.158], ["Al", 0.6355, 0.6217, 0.2481], ["O", 0.8873, 0.9267, 0.179], ["O", 0.8701, 0.1551, 0.758], ["O", 0.7666, 0.6646, 0.7362], ["Ga", 0.93, 0.2637, 0.0348], ["O", 0.272, 0.9961, 0.9624], ["O", 0.0911, 0.2624, 0.4449], ["O", 0.1839, 0.0786, 0.164], ["O", 0.9536, 0.0325, 0.56], ["Al", 0.5624, 0.0092, 0.1872]]}, "run_times": ["r²SCAN and HSE06 on the channel's crystal in our DFT code (8 atoms): 8 s on 16 vCPUs (Intel Xeon).", "melt, quench and vibrations of the glass with PET-MAD, 6 runs (124 atoms): 2,344 to 2,467 s each on 4 vCPUs (AMD EPYC).", "r²SCAN relaxation of the glass in our DFT code, 6 runs (124 atoms): 138 to 359 s each on 16 vCPUs (AMD EPYC).", "levels of the glass in our DFT code, once with HSE06 and twice with dielectric-dependent PBE0, 6 runs (124 atoms): 211 to 644 s each on 16 vCPUs (AMD EPYC, Intel Xeon).", "melt and quench of the insulator on the channel with PET-MAD, 10 runs (301 atoms): 764 to 3,378 s each on 16 vCPUs (AMD EPYC, Intel Xeon).", "r²SCAN relaxation of the stack in our DFT code, 10 runs (397 atoms): 157 to 573 s each on 16 vCPUs (AMD EPYC, Intel Xeon)."]}